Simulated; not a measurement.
{"series": "exchange with a surface group, as the crystal changes (reaction: SiH₄(g) + H* → SiH₃* + H₂(g); face: (001)-2×2; cover of the other sites: H; at a surface P atom)", "what_changes": "the crystal", "about": "These values are gathered from the members' own records, and the series may have further members that aren't given here. A pair of members is compared in the methods that have both. The methods disagree on it if two put it in opposite orders, each by more than any stated margin, and it's otherwise too close to tell if one is within that margin. Signs are counted likewise. A percentage is null where the mean size is within the margin. Agreement between methods doesn't show that they're right.", "quantities": [{"quantity": "the barrier from the lowest earlier minimum on the surface to the saddle, in eV", "methods_and_checks": ["Plane-wave PAW DFT on slabs in the DFT code, with no zero-point terms. A learned potential proposed the structures, r²SCAN+rVV10 converged them, and any other method is a single point on those. This sort of step hasn't been checked against measurements. Where 17 of our saddles' energies from the gas were set against experiments, mostly for small molecules on silicon and metals, r²SCAN+rVV10 was off by 0.38 eV on average (70% of their mean size), and too low in 16. On the same structures the error was 0.30 eV (55%) in rev-vdW-DF2, 0.28 eV (51%) in RPBE. RPBE has no dispersion term, so can put a state that dispersion binds, as it does a large adsorbed molecule, far too high. The methods' agreement is therefore also counted without it."], "members": [{"member": "GaP", "r²SCAN+rVV10": 1.4, "HSE06-D3(BJ)": 1.43, "rev-vdW-DF2": 1.36, "RPBE": 1.48, "ωB97M-V": 1.86}, {"member": "InP", "r²SCAN+rVV10": 1.39, "HSE06-D3(BJ)": 1.4, "rev-vdW-DF2": 1.38, "RPBE": 1.24, "ωB97M-V": 1.84}, {"member": "In₀.₅Ga₀.₅P", "r²SCAN+rVV10": 1.32, "HSE06-D3(BJ)": 1.35, "rev-vdW-DF2": 1.32, "RPBE": 1.26, "ωB97M-V": 1.79}], "agreement": {"margin": 0.03, "all methods but RPBE": {"on_each_member's_sign": {"agree": 3, "disagree": 0}, "on_each_pair's_order": {"agree": 2, "disagree": 0, "too_close_to_tell": 1}}, "all methods": {"on_each_member's_sign": {"agree": 3, "disagree": 0}, "on_each_pair's_order": {"agree": 1, "disagree": 0, "too_close_to_tell": 2}}, "HSE06-D3(BJ) against r²SCAN+rVV10": {"on_each_member's_sign": {"agree": 3, "disagree": 0}, "on_each_pair's_order": {"agree": 2, "disagree": 0, "too_close_to_tell": 1}, "mean_difference": 0.0233, "mean_absolute_difference_as_percent_of_the_mean_size": 1.7, "mean_absolute_difference_in_changes_between_members_as_percent_of_their_mean_size": 25.0}, "rev-vdW-DF2 against r²SCAN+rVV10": {"on_each_member's_sign": {"agree": 3, "disagree": 0}, "on_each_pair's_order": {"agree": 2, "disagree": 0, "too_close_to_tell": 1}, "mean_difference": -0.0167, "mean_absolute_difference_as_percent_of_the_mean_size": 1.2, "mean_absolute_difference_in_changes_between_members_as_percent_of_their_mean_size": 50.0}, "ωB97M-V against r²SCAN+rVV10": {"on_each_member's_sign": {"agree": 3, "disagree": 0}, "on_each_pair's_order": {"agree": 2, "disagree": 0, "too_close_to_tell": 1}, "mean_difference": 0.46, "mean_absolute_difference_as_percent_of_the_mean_size": 33.6, "mean_absolute_difference_in_changes_between_members_as_percent_of_their_mean_size": 25.0}, "RPBE against r²SCAN+rVV10": {"on_each_member's_sign": {"agree": 3, "disagree": 0}, "on_each_pair's_order": {"agree": 1, "disagree": 0, "too_close_to_tell": 2}, "mean_difference": -0.0433, "mean_absolute_difference_as_percent_of_the_mean_size": 7.1, "mean_absolute_difference_in_changes_between_members_as_percent_of_their_mean_size": 287.5}}}, {"quantity": "the largest rise on the whole way from the reactants to the products, any desorption included, in eV", "methods_and_checks": ["Plane-wave PAW DFT on slabs in the DFT code, with no zero-point terms. A learned potential proposed the structures, r²SCAN+rVV10 converged them, and any other method is a single point on those. This sort of step hasn't been checked against measurements. Where 17 of our saddles' energies from the gas were set against experiments, mostly for small molecules on silicon and metals, r²SCAN+rVV10 was off by 0.38 eV on average (70% of their mean size), and too low in 16. On the same structures the error was 0.30 eV (55%) in rev-vdW-DF2, 0.28 eV (51%) in RPBE. RPBE has no dispersion term, so can put a state that dispersion binds, as it does a large adsorbed molecule, far too high. The methods' agreement is therefore also counted without it."], "members": [{"member": "GaP", "r²SCAN+rVV10": 1.4, "HSE06-D3(BJ)": 1.43, "rev-vdW-DF2": 1.36, "RPBE": 1.66, "ωB97M-V": 1.86}, {"member": "InP", "r²SCAN+rVV10": 1.39, "HSE06-D3(BJ)": 1.4, "rev-vdW-DF2": 1.38, "RPBE": 1.43, "ωB97M-V": 1.84}, {"member": "In₀.₅Ga₀.₅P", "r²SCAN+rVV10": 1.32, "HSE06-D3(BJ)": 1.35, "rev-vdW-DF2": 1.32, "RPBE": 1.43, "ωB97M-V": 1.79}], "agreement": {"margin": 0.03, "all methods but RPBE": {"on_each_member's_sign": {"agree": 3, "disagree": 0}, "on_each_pair's_order": {"agree": 2, "disagree": 0, "too_close_to_tell": 1}}, "all methods": {"on_each_member's_sign": {"agree": 3, "disagree": 0}, "on_each_pair's_order": {"agree": 1, "disagree": 0, "too_close_to_tell": 2}}, "HSE06-D3(BJ) against r²SCAN+rVV10": {"on_each_member's_sign": {"agree": 3, "disagree": 0}, "on_each_pair's_order": {"agree": 2, "disagree": 0, "too_close_to_tell": 1}, "mean_difference": 0.0233, "mean_absolute_difference_as_percent_of_the_mean_size": 1.7, "mean_absolute_difference_in_changes_between_members_as_percent_of_their_mean_size": 25.0}, "rev-vdW-DF2 against r²SCAN+rVV10": {"on_each_member's_sign": {"agree": 3, "disagree": 0}, "on_each_pair's_order": {"agree": 2, "disagree": 0, "too_close_to_tell": 1}, "mean_difference": -0.0167, "mean_absolute_difference_as_percent_of_the_mean_size": 1.2, "mean_absolute_difference_in_changes_between_members_as_percent_of_their_mean_size": 50.0}, "ωB97M-V against r²SCAN+rVV10": {"on_each_member's_sign": {"agree": 3, "disagree": 0}, "on_each_pair's_order": {"agree": 2, "disagree": 0, "too_close_to_tell": 1}, "mean_difference": 0.46, "mean_absolute_difference_as_percent_of_the_mean_size": 33.6, "mean_absolute_difference_in_changes_between_members_as_percent_of_their_mean_size": 25.0}, "RPBE against r²SCAN+rVV10": {"on_each_member's_sign": {"agree": 3, "disagree": 0}, "on_each_pair's_order": {"agree": 1, "disagree": 0, "too_close_to_tell": 2}, "mean_difference": 0.137, "mean_absolute_difference_as_percent_of_the_mean_size": 10.0, "mean_absolute_difference_in_changes_between_members_as_percent_of_their_mean_size": 275.0}}}, {"quantity": "the saddle's energy from the gas, in eV", "methods_and_checks": ["Plane-wave PAW DFT on slabs in the DFT code, with no zero-point terms. A learned potential proposed the structures, r²SCAN+rVV10 converged them, and any other method is a single point on those. This sort of step hasn't been checked against measurements. Where 17 of our saddles' energies from the gas were set against experiments, mostly for small molecules on silicon and metals, r²SCAN+rVV10 was off by 0.38 eV on average (70% of their mean size), and too low in 16. On the same structures the error was 0.30 eV (55%) in rev-vdW-DF2, 0.28 eV (51%) in RPBE. RPBE has no dispersion term, so can put a state that dispersion binds, as it does a large adsorbed molecule, far too high. The methods' agreement is therefore also counted without it."], "members": [{"member": "GaP", "r²SCAN+rVV10": 1.15, "HSE06-D3(BJ)": 1.06, "rev-vdW-DF2": 1.12, "RPBE": 1.66, "ωB97M-V": 1.54}, {"member": "InP", "r²SCAN+rVV10": 1.1, "HSE06-D3(BJ)": 1.0, "rev-vdW-DF2": 1.12, "RPBE": 1.43, "ωB97M-V": 1.48}, {"member": "In₀.₅Ga₀.₅P", "r²SCAN+rVV10": 1.05, "HSE06-D3(BJ)": 0.96, "rev-vdW-DF2": 1.06, "RPBE": 1.43, "ωB97M-V": 1.44}], "agreement": {"margin": 0.03, "all methods but RPBE": {"on_each_member's_sign": {"agree": 3, "disagree": 0}, "on_each_pair's_order": {"agree": 2, "disagree": 0, "too_close_to_tell": 1}}, "all methods": {"on_each_member's_sign": {"agree": 3, "disagree": 0}, "on_each_pair's_order": {"agree": 1, "disagree": 0, "too_close_to_tell": 2}}, "HSE06-D3(BJ) against r²SCAN+rVV10": {"on_each_member's_sign": {"agree": 3, "disagree": 0}, "on_each_pair's_order": {"agree": 3, "disagree": 0}, "mean_difference": -0.0933, "mean_absolute_difference_as_percent_of_the_mean_size": 8.5, "mean_absolute_difference_in_changes_between_members_as_percent_of_their_mean_size": 10.0}, "rev-vdW-DF2 against r²SCAN+rVV10": {"on_each_member's_sign": {"agree": 3, "disagree": 0}, "on_each_pair's_order": {"agree": 2, "disagree": 0, "too_close_to_tell": 1}, "mean_difference": 0.0, "mean_absolute_difference_as_percent_of_the_mean_size": 1.8, "mean_absolute_difference_in_changes_between_members_as_percent_of_their_mean_size": 50.0}, "ωB97M-V against r²SCAN+rVV10": {"on_each_member's_sign": {"agree": 3, "disagree": 0}, "on_each_pair's_order": {"agree": 3, "disagree": 0}, "mean_difference": 0.387, "mean_absolute_difference_as_percent_of_the_mean_size": 35.2, "mean_absolute_difference_in_changes_between_members_as_percent_of_their_mean_size": 10.0}, "RPBE against r²SCAN+rVV10": {"on_each_member's_sign": {"agree": 3, "disagree": 0}, "on_each_pair's_order": {"agree": 2, "disagree": 0, "too_close_to_tell": 1}, "mean_difference": 0.407, "mean_absolute_difference_as_percent_of_the_mean_size": 37.0, "mean_absolute_difference_in_changes_between_members_as_percent_of_their_mean_size": 180.0}}}, {"quantity": "the adsorption energy, in eV", "methods_and_checks": ["Plane-wave PAW DFT on slabs in the DFT code, with no zero-point terms. A learned potential proposed the structures, r²SCAN+rVV10 converged them, and any other method is a single point on those. This sort of step hasn't been checked against measurements. Where 17 of our saddles' energies from the gas were set against experiments, mostly for small molecules on silicon and metals, r²SCAN+rVV10 was off by 0.38 eV on average (70% of their mean size), and too low in 16. On the same structures the error was 0.30 eV (55%) in rev-vdW-DF2, 0.28 eV (51%) in RPBE. RPBE has no dispersion term, so can put a state that dispersion binds, as it does a large adsorbed molecule, far too high. The methods' agreement is therefore also counted without it."], "members": [{"member": "GaP", "r²SCAN+rVV10": -0.25, "HSE06-D3(BJ)": -0.37, "rev-vdW-DF2": -0.24, "RPBE": 0.17, "ωB97M-V": -0.32}, {"member": "InP", "r²SCAN+rVV10": -0.29, "HSE06-D3(BJ)": -0.4, "rev-vdW-DF2": -0.26, "RPBE": 0.19, "ωB97M-V": -0.36}, {"member": "In₀.₅Ga₀.₅P", "r²SCAN+rVV10": -0.28, "HSE06-D3(BJ)": -0.39, "rev-vdW-DF2": -0.26, "RPBE": 0.17, "ωB97M-V": -0.35}], "agreement": {"margin": 0.03, "all methods but RPBE": {"on_each_member's_sign": {"agree": 3, "disagree": 0}, "on_each_pair's_order": {"agree": 0, "disagree": 0, "too_close_to_tell": 3}}, "all methods": {"on_each_member's_sign": {"agree": 0, "disagree": 3}, "on_each_pair's_order": {"agree": 0, "disagree": 0, "too_close_to_tell": 3}}, "HSE06-D3(BJ) against r²SCAN+rVV10": {"on_each_member's_sign": {"agree": 3, "disagree": 0}, "on_each_pair's_order": {"agree": 0, "disagree": 0, "too_close_to_tell": 3}, "mean_difference": -0.113, "mean_absolute_difference_as_percent_of_the_mean_size": 41.5, "mean_absolute_difference_in_changes_between_members_as_percent_of_their_mean_size": null}, "rev-vdW-DF2 against r²SCAN+rVV10": {"on_each_member's_sign": {"agree": 3, "disagree": 0}, "on_each_pair's_order": {"agree": 0, "disagree": 0, "too_close_to_tell": 3}, "mean_difference": 0.02, "mean_absolute_difference_as_percent_of_the_mean_size": 7.3, "mean_absolute_difference_in_changes_between_members_as_percent_of_their_mean_size": null}, "ωB97M-V against r²SCAN+rVV10": {"on_each_member's_sign": {"agree": 3, "disagree": 0}, "on_each_pair's_order": {"agree": 1, "disagree": 0, "too_close_to_tell": 2}, "mean_difference": -0.07, "mean_absolute_difference_as_percent_of_the_mean_size": 25.6, "mean_absolute_difference_in_changes_between_members_as_percent_of_their_mean_size": null}, "RPBE against r²SCAN+rVV10": {"on_each_member's_sign": {"agree": 0, "disagree": 3}, "on_each_pair's_order": {"agree": 0, "disagree": 0, "too_close_to_tell": 3}, "mean_difference": 0.45, "mean_absolute_difference_as_percent_of_the_mean_size": 164.6, "mean_absolute_difference_in_changes_between_members_as_percent_of_their_mean_size": null}}}, {"quantity": "the reaction energy, in eV", "methods_and_checks": ["Plane-wave PAW DFT on slabs in the DFT code, with no zero-point terms. A learned potential proposed the structures, r²SCAN+rVV10 converged them, and any other method is a single point on those. This sort of step hasn't been checked against measurements. Where 17 of our saddles' energies from the gas were set against experiments, mostly for small molecules on silicon and metals, r²SCAN+rVV10 was off by 0.38 eV on average (70% of their mean size), and too low in 16. On the same structures the error was 0.30 eV (55%) in rev-vdW-DF2, 0.28 eV (51%) in RPBE. RPBE has no dispersion term, so can put a state that dispersion binds, as it does a large adsorbed molecule, far too high. The methods' agreement is therefore also counted without it."], "members": [{"member": "GaP", "r²SCAN+rVV10": -0.32, "HSE06-D3(BJ)": -0.42, "rev-vdW-DF2": -0.35, "RPBE": -0.08, "ωB97M-V": -0.27}, {"member": "InP", "r²SCAN+rVV10": -0.33, "HSE06-D3(BJ)": -0.41, "rev-vdW-DF2": -0.35, "RPBE": -0.11, "ωB97M-V": -0.27}, {"member": "In₀.₅Ga₀.₅P", "r²SCAN+rVV10": -0.33, "HSE06-D3(BJ)": -0.42, "rev-vdW-DF2": -0.35, "RPBE": -0.08, "ωB97M-V": -0.28}], "agreement": {"margin": 0.03, "all methods but RPBE": {"on_each_member's_sign": {"agree": 3, "disagree": 0}, "on_each_pair's_order": {"agree": 0, "disagree": 0, "too_close_to_tell": 3}}, "all methods": {"on_each_member's_sign": {"agree": 3, "disagree": 0}, "on_each_pair's_order": {"agree": 0, "disagree": 0, "too_close_to_tell": 3}}, "HSE06-D3(BJ) against r²SCAN+rVV10": {"on_each_member's_sign": {"agree": 3, "disagree": 0}, "on_each_pair's_order": {"agree": 0, "disagree": 0, "too_close_to_tell": 3}, "mean_difference": -0.09, "mean_absolute_difference_as_percent_of_the_mean_size": 27.6, "mean_absolute_difference_in_changes_between_members_as_percent_of_their_mean_size": null}, "rev-vdW-DF2 against r²SCAN+rVV10": {"on_each_member's_sign": {"agree": 3, "disagree": 0}, "on_each_pair's_order": {"agree": 0, "disagree": 0, "too_close_to_tell": 3}, "mean_difference": -0.0233, "mean_absolute_difference_as_percent_of_the_mean_size": 7.1, "mean_absolute_difference_in_changes_between_members_as_percent_of_their_mean_size": null}, "ωB97M-V against r²SCAN+rVV10": {"on_each_member's_sign": {"agree": 3, "disagree": 0}, "on_each_pair's_order": {"agree": 0, "disagree": 0, "too_close_to_tell": 3}, "mean_difference": 0.0533, "mean_absolute_difference_as_percent_of_the_mean_size": 16.3, "mean_absolute_difference_in_changes_between_members_as_percent_of_their_mean_size": null}, "RPBE against r²SCAN+rVV10": {"on_each_member's_sign": {"agree": 3, "disagree": 0}, "on_each_pair's_order": {"agree": 0, "disagree": 0, "too_close_to_tell": 3}, "mean_difference": 0.237, "mean_absolute_difference_as_percent_of_the_mean_size": 72.4, "mean_absolute_difference_in_changes_between_members_as_percent_of_their_mean_size": null}}}]}